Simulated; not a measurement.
{"material": "amorphous Hf₅₁Al₂₀Y₁₅La₁₄ oxide", "nominal_atomic_percent": {"Al": 7.26, "Hf": 18.51, "La": 5.08, "O": 63.7, "Y": 5.44}, "how_its_cells_were_made": "The learned potential PET-MAD-S 1.6 cooled 6 melts of about 101 atoms (starting temperature 4100 to 4500 K) at 90 to 99 K/ps, with its pressure corrected to DFT's, to 45% of their starting temperature, and then to 300 K in a few ps. VASP, in r²SCAN+rVV10 without spin, then relaxed each glass's atoms and volume at 0 K. Springs kept the hot anions from pairing. So fast a quench leaves more disorder than a real glass has, and the composition may really crystallise or unmix.", "cell": "Number 4 of 6. One cell's values scatter about the glass's.", "atoms_in_the_cell": {"Al": 7, "Hf": 19, "La": 6, "O": 65, "Y": 5}, "structure": {"method": "A learned potential's quench, last relaxed in r²SCAN+rVV10 by our DFT code.", "cubic_cell_side_angstrom": 10.934, "positions_angstrom": {"Al": [[1.59, 0.59, 8.14], [3.74, 2.8, 2.84], [3.56, 0.77, 5.31], [6.04, 3.62, 1.13], [4.75, 0.34, 7.69], [3.57, 10.5, 2.61], [10.65, 9.44, 8.17]], "Hf": [[2.05, 3.25, 5.8], [3.79, 2.02, 10.07], [0.92, 3.5, 9.23], [8.95, 9.13, 4.97], [6.59, 5.82, 9.86], [3.79, 6.98, 7.3], [1.39, 4.13, 1.63], [8.92, 3.58, 5.35], [3.4, 5.71, 10.43], [7.04, 9.15, 7.65], [7.25, 9.8, 2.23], [7.22, 6.06, 5.24], [8.55, 8.04, 10.23], [8.89, 4.29, 8.44], [0.68, 7.19, 10.29], [1.39, 1.03, 1.0], [0.07, 9.25, 2.1], [3.07, 9.28, 10.23], [8.78, 0.86, 8.1]], "La": [[8.91, 6.25, 2.33], [2.26, 6.25, 3.89], [9.15, 2.19, 0.8], [10.86, 6.53, 6.54], [5.25, 8.76, 4.85], [6.42, 1.67, 4.28]], "O": [[2.99, 0.14, 7.07], [3.97, 2.59, 5.62], [5.27, 5.08, 0.34], [0.19, 5.36, 2.51], [2.94, 2.55, 1.24], [9.01, 8.82, 2.69], [5.36, 3.44, 2.73], [2.76, 5.0, 6.54], [5.48, 2.25, 0.16], [6.99, 7.63, 8.95], [8.76, 5.3, 6.66], [5.21, 9.52, 2.3], [8.36, 10.44, 6.53], [10.74, 0.31, 7.83], [9.3, 7.12, 4.8], [3.03, 5.57, 1.53], [1.25, 5.32, 10.66], [7.49, 9.47, 0.23], [8.3, 4.84, 3.96], [0.48, 2.31, 2.37], [8.54, 2.55, 7.07], [8.74, 2.01, 4.17], [2.46, 7.19, 9.14], [3.03, 3.83, 9.65], [4.68, 2.08, 8.28], [1.54, 8.6, 0.53], [10.44, 7.72, 8.82], [6.87, 4.23, 8.68], [1.65, 10.65, 2.61], [10.92, 4.97, 8.26], [7.22, 10.07, 4.21], [0.51, 2.95, 0.2], [3.98, 7.41, 3.49], [4.09, 1.15, 3.36], [4.73, 5.8, 8.76], [10.58, 0.02, 0.95], [1.55, 2.43, 7.61], [8.15, 1.17, 9.97], [4.24, 7.74, 10.86], [6.71, 7.02, 3.52], [0.03, 3.56, 5.31], [5.27, 6.24, 6.08], [9.92, 2.76, 9.22], [5.24, 0.31, 5.92], [10.45, 10.25, 4.14], [6.52, 0.06, 8.28], [6.71, 3.89, 5.61], [1.45, 9.71, 8.88], [7.22, 6.95, 0.62], [4.92, 8.7, 7.4], [3.4, 10.04, 4.4], [7.26, 0.77, 1.84], [2.32, 7.66, 6.06], [4.28, 10.79, 9.45], [0.93, 8.12, 3.51], [8.69, 5.84, 9.76], [2.46, 3.77, 3.6], [3.26, 10.77, 0.78], [8.88, 9.59, 8.84], [1.78, 1.21, 5.13], [7.36, 8.03, 6.06], [1.86, 1.26, 9.84], [10.61, 8.87, 6.46], [7.73, 3.98, 1.0], [10.11, 7.75, 0.64]], "Y": [[6.35, 0.28, 10.53], [10.85, 1.41, 4.13], [5.12, 3.96, 7.11], [1.44, 9.55, 5.14], [5.18, 7.01, 1.82]]}}, "density": {"method": "The volume that VASP's r²SCAN+rVV10 gave after the learned potential's quench.", "known_error": "It was 4% from the measured density (root mean square) in 45 oxide glasses and dense films.", "g_per_cm3": 7.49}, "thermal_conductivity": {"method": "Calculated by the harmonic theory of Allen and Feldman, in r²SCAN+rVV10 without spin, by our plane-wave PAW DFT code. That relaxed the cell's atoms again at its volume, to 0.003 eV/Å, and found its force constants by perturbation theory, at 500 eV and Γ. They were interpolated to 4×4×4 wavevectors, with the long-ranged forces of the Born charges. A mode's diffusivity sums its couplings to the others by the heat flux, and we gave that sum's delta function a Gaussian's standard deviation of 1.1 meV, which is four spacings of the lower half of the modes. The modes have Bose–Einstein statistics, and the structure is frozen at every temperature. Anharmonicity, the long free paths of sound waves, any electrons' heat and a film's interfaces are left out.", "known_error": "It usually reads low, and it failed its check on films. For about 55 bulk oxide glasses at room temperature, it gave a median 0.8 of the measured value, and 0.65 to 1.1 for eight in ten. About a quarter of those were measured as diffusivities, which we multiplied by our own heat capacities. For 19 oxide and nitride films the median was 0.8 too, but that range was 0.5 to 1.6, and it predicted the changes between one laboratory's films no better than assuming none. In–Zn and In–Ga–Zn oxides read 0.45 to 0.75, and no oxide of Hf or Zr could be checked. Other temperatures are nearly unchecked, and the cold values can be much lower still, as Si₃N₄'s was at 100 K.", "at_300_k_w_per_m_k": 0.815, "along_x_y_and_z_at_300_k_w_per_m_k": [0.831, 0.82, 0.795], "by_temperature_w_per_m_k": {"100 K": 0.391, "150 K": 0.549, "200 K": 0.668, "250 K": 0.754, "300 K": 0.815, "400 K": 0.892, "500 K": 0.935, "600 K": 0.96}}, "dielectric_response": {"method": "Perturbation theory in r²SCAN+rVV10 by our DFT code, on a shifted 2×2×2 mesh, with the ions' part from the harmonic modes at Γ. One soft mode can dominate that part in a cell.", "known_error": "These weren't themselves checked against measurements. In 356 oxide cells both constants were a median 2% above those of a method in VASP, whose static constant erred by about 25% against measured oxides. That one was 1.6 to 1.8 times too high for five of nine films with much La or Zr, and only 0.4 to 0.6 of the four highest measured constants, those of Nb₂O₅, SrTa₂O₆, LaLuO₃ and a bismuth borate.", "electronic_dielectric_constant": 4.09, "static_dielectric_constant": 18.9, "mean_born_charges_e": {"Al": 2.99, "Hf": 4.81, "La": 4.21, "O": -2.41, "Y": 3.87}}, "run_times": ["r²SCAN+rVV10 relaxation, perturbation theory with a field and Allen–Feldman sums in our DFT code (102 atoms): 796 s on 16 vCPUs (AMD EPYC)."]}